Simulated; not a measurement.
{"material": "amorphous Zn₀.₆Zr₀.₄O₁.₄ on 4H-SiC", "family": "amorphous insulators on GaN and silicon carbide", "design": {"channel": "4H-SiC", "host": "Zn", "guest": "Zr", "share": 0.4, "nitrogen": 0}, "what": "band alignment of amorphous Zn₀.₆Zr₀.₄O₁.₄ on 4H-SiC(0001)", "method": "The line-up is the mean of 10 stacks in r²SCAN, and the insulator's edges are the median of 6 vibrating cells in dielectric-dependent PBE0. All were quenched with the learned potential PET-MAD. The channel's edges are HSE06's, with spin–orbit coupling. The code is our DFT code, but for the channel's lattice and spin–orbit shift and the permittivity, which are VASP's. The interfaces are abrupt, with no interlayer. A stack has a gap if r²SCAN gives it over 0.3 eV at its one k-point. The others are averaged in, and the barriers are unsound if they are the majority. The optical permittivity is from r²SCAN in VASP.", "check_against_measurements": {"summary": "Barriers for holes were compared with 18 photoemission values from three groups, mostly of simple oxides on GaN. A change of insulator within one group's values was 0.63 eV off, against 1.03 eV for predicting no change, but among the metal oxides alone it was hardly better than predicting no change. Barriers for electrons failed the same check (1.6 eV off, no better than no change), and oxynitrides, the interface's own dipole and the other properties are unchecked.", "properties": {"barrier for holes": {"bar": "missed, with an error in a change of 0.63 eV, where 0.5 was allowed and predicting no change gives 1.03", "least_change_taken_as_resolved": "0.65 eV"}}, "failed": {"barrier for electrons": "an error in a change of 1.63 eV, against a bar of 0.50 and 1.60 for predicting no change"}}, "known_limit": "Against 12 measured cases on GaN and SiC, ten of this method's conduction edges were within about 0.8 eV, as often high as low. MgO's was about 3 eV too low, and that of an oxide of Al and Ti 1.5 eV too high. So a change in the barrier for electrons between insulators was no better than predicting none.", "caveats": ["By our own rule, a cell is partly crystallised if its cations' strongest Bragg peak is over half a perfect crystal's. Glassy ones have 0.15 to 0.4 of it, and some lie between.", "The hybrid's gaps of these glasses can miss those of real films by about 2 eV either way. Silica's is 9.9 eV against a measured 8.9 (Afanas'ev and Stesmans, 2000), and MgO's barriers on GaN are 2.3 eV for holes and 0.1 for electrons, against a measured 1.2 and 2.8 (Supardan and colleagues, 2019)."], "percent_of_stacks_with_a_gap": 100.0, "channel_gap_ev": 3.137, "values": {"electron_barrier_ev": -0.445, "hole_barrier_ev": 1.892, "insulator_gap_ev": 4.584, "density_g_cm3": 5.322, "optical_permittivity": 4.127}, "standard_errors_of_sampling": {"electron_barrier_ev": 0.095, "hole_barrier_ev": 0.099, "insulator_gap_ev": 0.06, "density_g_cm3": 0.029, "optical_permittivity": 0.013}, "partly_crystallised_but_counted_with_the_rest": {"stacks": "0 of 10", "cells_of_the_glass": "0 of 6"}, "definitions": "The barrier for holes is the channel's valence edge less the insulator's, and that for electrons is the insulator's conduction edge less the channel's. By our own rule, the glass's valence edge passes over one filled level for every 20 anions, which in oxides usually puts it 0.2 to 0.7 eV under the highest, and with nitrogen can put it further. Its conduction edge passes over up to as many empty levels that are spread over fewer than ten atoms.", "run_times": ["r²SCAN and HSE06 on the channel's crystal in our DFT code (8 atoms): 8 s on 16 vCPUs (Intel Xeon).", "melt, quench and vibrations of the glass with PET-MAD, 6 runs (120 atoms): 1,782 to 2,508 s each on 4 vCPUs (AMD EPYC).", "r²SCAN relaxation of the glass in our DFT code, 6 runs (120 atoms): 256 to 1,045 s each on 16 vCPUs (Intel Xeon).", "levels of the glass in our DFT code, once with HSE06 and twice with dielectric-dependent PBE0, 6 runs (120 atoms): 547 to 1,359 s each on 16 vCPUs (Intel Xeon).", "melt and quench of the insulator on the channel with PET-MAD, 10 runs (288 atoms): 636 to 2,735 s each on 16 vCPUs (AMD EPYC, Intel Xeon).", "r²SCAN relaxation of the stack in our DFT code, 10 runs (384 atoms): 266 to 591 s each on 16 vCPUs (Intel Xeon)."]}